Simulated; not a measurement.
{"formula": "RbK2CoH6", "space_group": "Fm-3m", "property": "spin–orbit splittings at the band edges", "method": {"name": "r²SCAN with spin–orbit coupling", "program": "dft", "known_error": "In our tests on 11 semiconductors with no atom heavier than tellurium, r²SCAN's split-off energies were typically 5% under the measured ones (in Carrier and Wei, arXiv:cond-mat/0403409), while its gaps are usually too narrow, and its spin splittings have had only one test against measurement (Sakano et al., arXiv:1205.3005)."}, "notes": ["The bands, and so the gap, were made self-consistent with spin–orbit coupling, with no atom moved.", "The crystal has an inversion, which with time reversal keeps every level twofold, so no band's spins are split.", "The remaining notes are on the crystal's structure and ground state.", "The gap in r²SCAN is typically 20 to 30% too narrow, by our tests."], "structure": {"cell": {"a": 8.302}, "sites": [["Rb", "4a", 0, 0, 0], ["K", "8c", 0.25, 0.25, 0.25], ["Co", "4b", 0.5, 0.5, 0.5], ["H", "24e", 0.3137, 0, 0]], "relaxed_in": "r²SCAN", "starting_structure": "a calculated one from the Alexandria database"}, "values": {"r²SCAN_gap_without_the_coupling_eV": 2.65, "r²SCAN_gap_with_the_coupling_eV": 2.61, "valence_top_at": "X", "conduction_bottom_at": "X", "valence_split_off_energy_eV": 0.1, "valence_spin_splitting_meV": 0, "valence_spin_splitting_coefficient_α_eV_Å": 0, "conduction_spin_splitting_meV": 0, "conduction_spin_splitting_coefficient_α_eV_Å": 0}, "ground_state": {"method": "r²SCAN", "program": "dft", "energy_above_hull_meV_per_atom": 18, "magnetic_order": "none"}, "notes_on_the_results": {"notes": ["Without the coupling, the valence edge at W has three levels within 49 meV. With it, the second pair of levels there lies 99 meV lower than the first, and the third 124 meV lower. That fits one threefold level which the crystal field has split, with a split-off energy of 103 meV, though the levels' orbitals weren't examined. The coupling has the reverse of its sign in p orbitals, so papers often give this energy a minus sign.", "Without the coupling, the conduction edge isn't a threefold level that lies clear of the other bands, so it gets no split-off energy."]}, "run_times": {"this_property": ["r²SCAN+SOC single point with band energies (10 atoms, 4×4×4 k-mesh, with a search for the band edges over many further k-points): 6 s on 16 vCPUs (Intel Xeon)."]}}